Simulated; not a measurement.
{"formula": "SrAg2GeSi", "space_group": "I4mm", "property": "surface energy and work function", "of": {"face": "(0 0 1)", "terminations": ["Ge, with Sr at 1.15 Å beneath it as cut", "2 Ag, with Si at 1.39 Å beneath it as cut"]}, "method": {"name": "r²SCAN on a slab", "program": "dft", "known_error": "In our r²SCAN tests, work functions were 0.2 eV too low on average and up to 0.7 (37 faces of 16 crystals), and five elements' mean surface energies within 21% of measurement; compounds' are untested."}, "notes": ["The surface stress is rough: in our test on one face of a metal, it went from 0.8 to 1.9 N/m with the mesh and the thickness.", "The cut breaks 20.5 Ag–Ge (2.70 Å) and 20.5 Sr–Ag (3.49 Å) bonds per nm², for the two new faces together.", "The slab's two sides differ, so its energy and stress are their means, and any pair of numbers is in the order of the terminations.", "The slab is bare and stoichiometric. A learned potential (PET-OMat) chose its cut and starting positions, from which r²SCAN relaxed it, with its middle held. A reconstruction may have been missed, and no other thickness was tried."], "structure": {"cell": {"a": 4.42, "c": 10.66}, "sites": [["Sr", "2a", 0, 0, 0], ["Ag", "4b", 0, 0.5, 0.2465], ["Ge", "2a", 0, 0, 0.3924], ["Si", "2a", 0, 0, 0.6163]], "relaxed_in": "r²SCAN", "starting_structure": "a calculated one from the Open Quantum Materials Database", "slab": {"atoms": 15, "thickness_A": 16.0, "surface_cell": {"a": 4.42, "b": 4.42, "gamma": 90.0}}}, "values": {"mean_surface_energy_J_per_m2": 1.0, "work_function_eV": [4.67, 3.67], "mean_tensile_surface_stress_averaged_over_directions_N_per_m": -0.5, "outer_atoms_move_out_from_slab_middle_A": [{"Ge": -0.1}, {"Ag": -0.21}]}, "ground_state": {"method": "r²SCAN", "program": "dft", "energy_above_hull_meV_per_atom": 10, "magnetic_order": "none"}, "notes_on_the_results": {"notes": ["Another cut of this face gives 1.12 J/m², as the mean of its two sides."]}, "run_times": {"this_property": ["The learned potential PET-OMat, first guess at the structure, which DFT may not use (5 atoms): 12 s on 4 vCPUs (AMD EPYC).", "The learned potential PET-OMat, screening and relaxations of candidate slabs, 3 runs (at most 112 atoms): from 32 s (1 face) to 2.4 min (12 faces) on 16 vCPUs, summing to 3.7 min.", "r²SCAN relaxation in a fixed cell, 5 runs (cell with vacuum, 5 steps): from 16 s (15 atoms, 81 k-points) to 69 s (30 atoms, 45 k-points) on 16 vCPUs (AMD EPYC), summing to 4.3 min.", "r²SCAN single point, 6 runs: from 33 s (10 atoms, 1,183 k-points) to 3.4 min (40 atoms, 63 k-points, cell with vacuum) on 16 vCPUs, summing to 8.2 min.", "r²SCAN single point, 4 runs: from 18 s (5 atoms, 13×13×13 k-mesh) to 70 s (5 atoms, 2,025 k-points) on 4 vCPUs (AMD EPYC), summing to 2.9 min.", "Together these used 4.5 vCPU-hours.", "These runs were for 5 cuts of its faces together."]}}